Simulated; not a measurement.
{"formula": "YZn3N3", "space_group": "P6_3/mmc", "property": "relaxed structure and formation energy", "method": {"name": "r²SCAN", "program": "dft", "known_error": "On compounds other than oxides and halides in our tests, it missed measured formation enthalpies by 0.06 eV per atom and volumes by 1.6% on average. Its competing phases and elements may have used one too. Put on one zero, their energies agreed within 0.13 meV per atom in nine of ten, but about one magnetic run in fifty ended in another state."}, "notes": ["A learned potential took the relaxation's first steps, and DFT finished it. No distortion of lower symmetry was looked for, except any that an order of spins or orbitals brings, so the crystal may be unstable against one.", "The hull is built from a list of measured and predicted phases of these elements, in the same method. Most of those were relaxed by a learned potential and then loosely by DFT, which in a few left the potential's cell as it was.", "In our tests the cohesive energies of 22 transition metals missed by 0.4 eV per atom on average, and a compound carries its elements' errors in proportion.", "A label such as Zn1 counts that element's sites, in the structure's order.", "The formation energy is relative to hcp Y (ferromagnetic in r²SCAN, unlike the real metal; the moments lower that metal by about 40 meV per Y atom), hcp Zn and N₂ molecules.", "Our list of phases has no other structure of this formula, so none was compared."], "structure": {"cell": {"a": 3.4, "c": 17.219}, "sites": [["Y", "2a", 0, 0, 0], ["Zn", "2c", "1/3", "2/3", 0.25], ["Zn", "4f", "1/3", "2/3", 0.6329], ["N", "2d", "1/3", "2/3", 0.75], ["N", "4f", "1/3", "2/3", 0.0802]], "relaxed_in": "r²SCAN", "before_relaxation": {"source": "a guess, made by putting other elements into a structure that a learned potential had relaxed, and scaling its cell", "space_group": "P6_3/mmc", "cell": {"a": 3.417, "c": 17.363}, "sites": [["Y", "2a", 0, 0, 0], ["Zn", "2c", "1/3", "2/3", 0.25], ["Zn", "4f", "1/3", "2/3", 0.6311], ["N", "2d", "1/3", "2/3", 0.75], ["N", "4f", "1/3", "2/3", 0.0761]]}}, "values": {"formation_energy_eV_per_atom": -0.623, "energy_above_hull_meV_per_atom": 0, "cohesive_energy_eV_per_atom": 3.89, "band_gap_eV": 0.94, "gap_is_direct": true, "least_direct_gap_eV": 0.94, "density_g_per_cm3": 6.3, "volume_Å3_per_atom": 12.31, "magnetic_order": "none", "dimensions_of_bonding": 3, "is_polar": false, "nearest_neighbours_Å": {"Zn–N": 1.96, "Y–N": 2.4}, "neighbours": {"Y": "6 N at 2.40 Å, 6 Zn at 3.01 Å and 6 Y at 3.40 Å [YN₆ octahedron]", "Zn1": "3 N at 1.96 Å [ZnN₃ trigonal plane]", "Zn2": "4 N (1 at 2.02 and 3 at 2.16 Å), 3 Zn at 2.81 Å and 3 Y at 3.01 Å [ZnN₄ tetrahedron, angles 104 to 115°]", "N1": "5 Zn (3 at 1.96 and 2 at 2.02 Å)", "N2": "3 Zn at 2.16 Å and 3 Y at 2.40 Å"}, "lowest_mixture_of_other_formulas": [{"formula": "Y2Zn3N4", "space_group": "P6_3/mmc", "share_of_atoms": 0.643, "formation_energy_eV_per_atom": -0.92, "structure_is_from": "our own calculations"}, {"formula": "Zn3N2", "space_group": "Ia-3", "share_of_atoms": 0.357, "formation_energy_eV_per_atom": -0.029, "structure_is_from": "the Materials Project"}], "energy_above_that_mixture_meV_per_atom": -21}, "notes_on_the_results": {"notes": ["Through its 6 N, Y shares edges with 6 Y and 6 Zn, and corners with 6 Zn. Through its 3 N, Zn1 shares corners with 12 Zn (Zn–N–Zn 90 to 120°). Through its 4 N, Zn2 shares edges with 3 Y, and corners with 3 Y and 10 Zn (Zn–N–Zn 90 to 180°).", "The relaxed crystal is itself among the listed phases, one from our own calculations.", "No moments survive from a start with parallel spins.", "The band gap is direct, at Γ.", "At its size, the gap in r²SCAN is typically 20 to 40% too narrow, by our tests, and can be under half the real one."]}, "run_times": {"relaxation_and_ground_state": ["The learned potential PET-MAD, first guess at the structure, which DFT may not use (14 atoms): 18 s on 4 vCPUs (AMD EPYC).", "r²SCAN single point, 3 runs (14 atoms): from 11 s (363 k-points) to 26 s (98 k-points, spin-polarised) on 4 vCPUs, summing to 50 s.", "r²SCAN relaxation (14 atoms, 162 k-points, 6 steps): 13 s on 4 vCPUs (AMD EPYC).", "r²SCAN single point with band energies (14 atoms, 162 k-points, bands at 96 k-points): 7 s on 16 vCPUs (AMD EPYC).", "r²SCAN single point with band energies (14 atoms, 162 k-points, bands at 3 k-points): 8 s on 4 vCPUs (AMD EPYC).", "Together these used 7.8 vCPU-minutes."]}}